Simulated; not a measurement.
{"formula": "SrLa7", "space_group": "Fm-3m", "property": "optical response and colour of a metal", "method": {"name": "r²SCAN", "program": "dft", "known_error": "In our tests on 21 metals, its reflectance near 633 nm missed the measured one by 4 percentage points in the median, but by 19 to 28 in copper, TiN and AuAl₂, and in an earlier test by 38 in VN."}, "notes": ["The spectrum is that of independent particles, without local fields or spin–orbit coupling. The free electrons' damping isn't calculated, but taken as 0.1 eV. The transitions between bands are smeared by 0.1 eV, and their lifetimes, which would smooth peaks and dips, are left out.", "A reflectance is a flat surface's at normal incidence, and the colour is that of its mirror reflection in daylight. They and ε are means over polarisations. The film is free-standing and has that mean ε, and the sunlight is AM1.5G. The sphere is far smaller than the wavelength, and a value for a range is a mean over photon energy. The dip is the lowest clear local minimum from 390 to 750 nm, and its place is only rough.", "r²SCAN misplaces the f levels of La, so the transitions from or to them are unreliable.", "The lowest plasmon is taken as the first energy at which ε₁ rises through zero with an ε₂ under 2, or under 5 if that zero is sharp. The strongest peak of energy loss can lie far higher."], "values": {"unscreened_plasma_energy_of_free_electrons_eV": 2.72, "lowest_plasmon_eV": 7.35, "interband_onset_eV": null, "reflectance_percent": {"450 nm": 72, "550 nm": 69, "633 nm": 67, "650 nm": 68}, "permittivity_at_633_nm": {"ε1": -12, "ε2": 18}, "dip_in_reflectance": {"wavelength_nm": 630, "reflectance_percent": 67}, "interband_ε2": {"0.5 eV": 117, "0.75 eV": 67, "1 eV": 49, "1.25 eV": 40, "1.5 eV": 24, "2 eV": 18, "3 eV": 6.3, "5 eV": 2.4}, "plasmonic_quality_−ε1/ε2_at_633_nm": 0.65, "colour_CIELAB": {"L*": 86, "a*": 1, "b*": -2, "C*": 2}, "sunlight_absorbed_by_an_opaque_piece_percent": 28, "daylight_through_a_10_nm_film_percent": 24, "absorption_of_a_small_sphere_in_water_um2_per_um3": {"400 to 700 nm": 16, "700 to 1350 nm": 3.6}, "mean_interband_ε2_from_800_to_2500_nm": 53}, "structure": {"cell": {"a": 10.746}, "sites": [["La", "4a", 0, 0, 0], ["La", "24d", 0, 0.25, 0.25], ["Sr", "4b", 0.5, 0.5, 0.5]], "relaxed_in": "r²SCAN", "starting_structure": "a guess, made by putting other elements into a known structure and scaling its cell"}, "ground_state": {"method": "r²SCAN", "program": "dft", "energy_above_hull_meV_per_atom": 77, "magnetic_order": "none"}, "notes_on_the_results": {"notes": ["With the transitions between bands, the lowest plasmon lies at 7.35 eV, where the mean ε₁ rises through zero and ε₂, with the free electrons' part, is 1.4.", "The mean ε₂ of the transitions between bands is already over 1 at 0.3 eV, the lowest energy that is looked at, so no onset is given. A clear window, in which it stays under 1 just above the plasmon, is looked for only where the plasmon lies under 5 eV.", "The absorption of a small sphere of it in water has no strong, clear peak between 0.5 and 5 eV, but rises to 223 μm² per μm³ by 5 eV. The sphere's plasmon needs ε₁ near −3.5 and a small ε₂."]}, "run_times": {"this_property": ["r²SCAN single point with independent-particle optics (8 atoms, 6×6×6 k-mesh, 215 bands, k·p interpolation between the k-points): 76 s on 4 vCPUs (AMD EPYC)."]}}